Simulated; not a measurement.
{"material": "Pd₃B on Ga₂AsSb(001)", "family": "metallic compounds on III–V and II–VI semiconductors", "design": {"semiconductor": "Ga2AsSb", "face": "(001)", "contact": "Pd3B"}, "name": "Pd₃B on Ga₂AsSb(001)", "semiconductor": "Ga2AsSb", "semiconductor_face": "(001)", "contact": "Pd3B", "contact_structure": "relaxed from COD 1511295", "contact_space_group": "Pnma", "spin": "none, so any magnetic order is left out", "terminating_element": null, "segregated_element": null, "method": "Periodic cells of alternating semiconductor and contact, each with two interfaces and its own orientation of the contact, which takes the strain. The learned potential PET-MAD chose each cell's endings and arrangement. Our DFT code then relaxed all but the semiconductor's middle in r²SCAN (PAW, 480 eV). A barrier joins r²SCAN's Fermi level to the bulk's HSE06 band edges through the electrostatic potential in that middle, with spin–orbit coupling in the valence edge. It and the interface energy are means of the cell's two interfaces. The interface energy is against the bulk semiconductor and the strained contact, whose strain energy is the learned potential's, at the chemical potentials given, which are in the middle of any range that is left free, and against the pure element for any added atoms. That with no reservoir has each cell at the potentials that favour it least, of those that the two crystals allow with the difference between the two mixed elements held as given. A relaxation has settled once its forces are under 0.12 eV/Å and the next step promises under 0.03 eV, or once they are under 0.35 eV/Å and two steps have gained under 0.03 eV.", "check_against_measurements": {"summary": "This method failed its comparison with measurements on such contacts. Against 47 published barriers of cleanly laid contacts on III–V crystals, nearly all pure metals and two on an antimony-covered face, it was 0.30 eV off (root mean square), and 0.19 eV too low on average. The difference between two contacts on one crystal was 0.22 eV off, which is worse than the 0.17 eV of predicting none, though the difference between two semiconductors under one metal did beat that. These compounds, the ordered alloys and interface energies are unchecked. So these values are this method's, and aren't known to be a real contact's.", "properties": {}}, "notes": ["arsenic's chemical potential is against its layers as r²SCAN relaxed them, which lie much further apart than in grey arsenic", "every interface is clean and at 0 K; the search lets the outer 3 to 4 Å of each crystal mix, which for a reactive metal can take up most or all of the contact, as that may be only 11 Å thick", "the search is short and can miss the lowest arrangement, and the barriers have no image lowering or band bending", "the k-mesh is shifted to leave out the zone's centre, so states at a band's very edge aren't sampled; a negative barrier means that the Fermi level lies in the band, and its size is rough", "VASP supplied the band edges' small steps from the k-mesh to the true extrema, and the spin–orbit shift", "the two mixed elements' chemical potentials differ as the energies of formation of GaAs and GaSb do, or as nearly as the contact allows", "Ga₂AsSb is an ordered crystal, which stands for the alloy with equal parts", "a parent compound's calculated gap is 0.2 to 0.4 eV too narrow, so this crystal's is probably narrower than the real alloy's"], "caution": "Some of these results are doubtful; see the notes after them.", "electron_barrier_eV": 0.22, "hole_barrier_eV": 0.2, "hse06_band_gap_eV": 0.41, "interface_energy_J_per_m2": -0.06, "interface_energy_with_no_reservoir_J_per_m2": 0.28, "values_are": "means over the cells", "cells_without_a_result": 0, "barrier_standard_error_eV": 0.1, "barrier_standard_error_is": "from the 0.14 eV by which such a contact's cells usually scatter", "chemical_potentials_against_the_elements_eV": {"Ga": -0.2, "As": -0.63, "Sb": -0.2, "Pd": -0.18, "B": -0.55}, "cells": [{"contact_face": "(010)", "contact_strains_percent": [4.4, -6.0], "area_angstrom2": 104.6, "formula": "As23B24Ga54Pd91Sb24", "electron_barrier_eV": 0.26, "hole_barrier_eV": 0.15, "interface_energy_J_per_m2": -0.12, "rough_electron_barriers_at_the_semiconductors_upper_and_lower_faces_from_the_field_in_its_middle_eV": [0.34, 0.19], "depth_of_the_deepest_atom_whose_bonding_differs_from_the_bulks_angstrom": 4.3, "k_mesh": [4, 2, 1], "largest_force_eV_per_angstrom": 0.069, "relaxation_settled": true, "thickest_mixed_layer_angstrom": 2.4, "contact_atoms": 115, "contact_atoms_over_3.6_angstrom_from_the_semiconductors": 55, "structure_from_the_learned_potential": {"lattice_angstrom": [[4.176, 8.351, 0.0], [-8.351, 8.351, 0.0], [-0.874, 4.945, 38.088]], "species": ["B", "B", "B", "B", "Pd", "Pd", "Pd", "B", "B", "Pd", "Pd", "B", "Pd", "B", "Pd", "Pd", "Pd", "Pd", "Pd", "Pd", "Pd", "Pd", "Pd", "Pd", "Ga", "Ga", "Pd", "Ga", "Ga", "Pd", "Pd", "Pd", "Ga", "Ga", "Sb", "Pd", "Pd", "Pd", "Pd", "Pd", "Sb", "Pd", "Sb", "Sb", "Sb", "Sb", "Ga", "Ga", "Ga", "Ga", "Ga", "Ga", "As", "As", "As", "As", "As", "As", "Ga", "Ga", "Ga", "Ga", "Ga", "Ga", "Sb", "Sb", "Sb", "Sb", "Sb", "Sb", "Ga", "Ga", "Ga", "Ga", "Ga", "Ga", "As", "As", "As", "As", "As", "As", "Ga", "Ga", "Ga", "Ga", "Ga", "Ga", "Sb", "Sb", "Sb", "Sb", "Sb", "Sb", "Ga", "Ga", "Ga", "Ga", "Ga", "Ga", "As", "As", "As", "As", "As", "As", "Ga", "Ga", "Ga", "Ga", "Ga", "Ga", "Sb", "Sb", "Sb", "Sb", "Sb", "Sb", "Ga", "Ga", "Ga", "Ga", "Ga", "Ga", "As", "As", "Pd", "Pd", "Pd", "As", "Pd", "Pd", "Pd", "As", "Pd", "Ga", "As", "Pd", "Pd", "Ga", "Ga", "Ga", "Ga", "Ga", "Pd", "Pd", "Pd", "Pd", "Pd", "Pd", "Pd", "Pd", "Pd", "Pd", "Pd", "B", "Pd", "B", "Pd", "Pd", "Pd", "Pd", "B", "B", "B", "B", "B", "B", "Pd", "Pd", "Pd", "Pd", "Pd", "Pd", "Pd", "Pd", "Pd", "Pd", "Pd", "Pd", "Pd", "Pd", "Pd", "Pd", "B", "B", "B", "B", "B", "B", "B", "B", "Pd", "Pd", "Pd", "Pd", "Pd", "Pd", "Pd", "Pd", "Pd", "Pd", "Pd", "Pd", "Pd", "Pd", "Pd", "Pd", "Pd", "Pd", "Pd", "Pd", "Pd", "Pd", "Pd", "Pd"], "cartesian_positions_angstrom": [[-0.24, 11.457, -15.452], [-4.368, 9.805, -15.44], [-7.57, 9.288, -15.439], [-1.205, 3.554, -15.341], [1.034, 9.668, -15.381], [-1.878, 10.101, -15.378], [-4.163, 11.818, -15.382], [-2.342, 7.405, -15.38], [-5.504, 13.621, -15.393], [3.33, 7.972, -15.346], [1.238, 3.889, -15.349], [0.723, 7.566, -15.341], [-3.93, 5.979, -15.286], [-2.45, 13.819, -15.285], [-0.996, 5.616, -15.28], [-6.258, 7.509, -15.249], [-6.02, 10.021, -14.095], [-1.492, 12.456, -13.941], [-2.864, 3.681, -13.906], [-0.469, 2.202, -13.875], [-3.974, 14.004, -13.801], [-0.721, 7.974, -13.791], [-3.583, 8.532, -13.854], [1.607, 6.271, -13.846], [2.091, 8.686, -13.285], [-2.579, 6.087, -13.167], [-7.791, 8.145, -12.901], [-1.673, 10.129, -12.832], [-6.42, 12.179, -12.848], [-5.141, 6.491, -12.58], [-4.002, 11.29, -12.59], [-0.421, 4.71, -12.583], [-5.683, 8.818, -11.981], [-2.649, 13.231, -11.705], [-2.017, 2.696, -11.535], [-1.4, 7.058, -11.224], [-0.349, 12.215, -11.338], [0.942, 8.534, -11.128], [-5.005, 13.466, -10.974], [-3.381, 9.002, -11.01], [3.481, 7.711, -10.722], [0.624, 2.161, -10.909], [0.66, 5.647, -10.336], [-3.734, 6.308, -10.324], [-1.084, 10.014, -10.066], [-5.134, 10.788, -10.131], [-0.089, 12.418, -8.767], [-4.297, 12.898, -8.633], [0.163, 7.988, -8.677], [0.058, 3.518, -8.653], [-4.079, 8.371, -8.613], [0.08, 0.811, -8.6], [-2.144, 12.582, -7.358], [-6.217, 8.416, -7.335], [-6.301, 12.554, -7.193], [2.168, 8.402, -7.273], [-2.121, 4.081, -7.418], [-1.987, 8.278, -7.266], [-2.084, 10.436, -5.933], [-6.27, 6.308, -5.936], [-6.232, 10.454, -5.883], [2.086, 6.316, -5.889], [2.057, 10.457, -5.907], [-2.091, 6.175, -5.939], [0.0, 10.439, -4.326], [-4.176, 6.264, -4.326], [-4.176, 10.439, -4.326], [-4.176, 14.615, -4.326], [0.0, 2.088, -4.326], [0.0, 6.264, -4.326], [-4.176, 4.176, -2.748], [-4.176, 8.351, -2.748], [-4.176, 12.527, -2.748], [0.0, 0.0, -2.748], [0.0, 4.176, -2.748], [0.0, 8.351, -2.748], [-2.088, 12.527, -1.374], [-6.264, 8.351, -1.374], [-6.264, 12.527, -1.374], [2.088, 8.351, -1.374], [-2.088, 4.176, -1.374], [-2.088, 8.351, -1.374], [-2.088, 10.439, 0.0], [-6.264, 6.264, 0.0], [-6.264, 10.439, 0.0], [2.088, 6.264, 0.0], [2.088, 10.439, 0.0], [-2.088, 6.264, 0.0], [0.0, 10.439, 1.579], [-4.176, 6.264, 1.579], [-4.176, 10.439, 1.579], [-4.176, 14.615, 1.579], [0.0, 2.088, 1.579], [0.0, 6.264, 1.579], [-4.176, 4.176, 3.158], [-4.176, 8.351, 3.158], [-4.176, 12.527, 3.158], [0.0, 0.0, 3.158], [0.0, 4.176, 3.158], [0.0, 8.351, 3.158], [-2.088, 12.527, 4.531], [-6.264, 8.351, 4.531], [-6.264, 12.527, 4.531], [2.088, 8.351, 4.531], [-2.088, 4.176, 4.531], [-2.088, 8.351, 4.531], [-2.104, 10.433, 5.902], [-6.369, 6.274, 5.823], [-6.288, 10.446, 5.942], [2.087, 6.291, 5.934], [2.176, 10.417, 5.98], [-2.059, 6.246, 5.901], [-4.276, 6.289, 7.316], [-0.017, 6.356, 7.567], [-0.013, 10.308, 7.53], [-4.16, 10.327, 7.527], [0.074, 1.981, 7.678], [-4.148, 14.633, 7.551], [-0.238, 12.542, 8.867], [-0.103, 4.226, 9.162], [-3.773, 12.447, 9.013], [-1.166, 8.246, 9.154], [-4.128, 8.169, 9.144], [-7.74, 8.102, 9.474], [2.242, 9.178, 10.053], [-2.406, 5.027, 9.939], [2.57, 6.849, 10.82], [-0.022, 10.063, 10.428], [-2.854, 9.942, 10.769], [-1.861, 12.237, 10.68], [-5.728, 8.749, 10.886], [-1.581, 3.028, 11.108], [-2.626, 7.228, 11.016], [-5.22, 12.814, 10.989], [-3.026, 14.545, 11.159], [0.09, 7.194, 11.397], [0.772, 2.098, 11.457], [0.776, 4.59, 11.489], [1.82, 8.997, 12.462], [-4.663, 10.737, 12.356], [-5.059, 6.834, 12.367], [-2.524, 5.037, 12.52], [-4.307, 15.942, 12.75], [-1.155, 9.494, 12.644], [-1.689, 12.909, 13.188], [0.637, 11.266, 13.378], [-3.621, 8.678, 13.384], [-4.552, 13.307, 13.376], [1.406, 6.509, 13.521], [-1.328, 7.015, 13.514], [-0.465, 2.5, 13.578], [-6.57, 9.159, 13.518], [-4.023, 6.209, 14.697], [-6.974, 6.688, 14.776], [0.308, 8.829, 14.873], [-4.46, 4.132, 14.802], [-1.906, 10.615, 14.812], [-2.206, 1.891, 14.857], [1.317, 4.232, 14.915], [3.246, 8.423, 14.936], [-4.786, 10.864, 14.866], [-1.702, 4.58, 14.873], [-3.254, 12.349, 14.833], [3.033, 6.337, 14.926], [-2.027, 8.516, 14.959], [1.065, 2.222, 15.014], [-0.087, 5.907, 15.011], [-5.307, 7.986, 14.995], [0.681, 11.274, 16.215], [-1.38, 7.054, 16.281], [-6.586, 9.128, 16.275], [-4.521, 13.329, 16.227], [-1.702, 12.897, 16.233], [-3.709, 8.617, 16.205], [-0.626, 2.394, 16.318], [1.471, 6.613, 16.308], [-1.103, 9.514, 17.388], [-3.201, 5.342, 17.378], [-4.239, 15.768, 17.406], [-6.313, 11.567, 17.418], [-3.464, 11.072, 17.414], [-5.547, 6.916, 17.407], [1.727, 9.017, 17.452], [-0.328, 4.822, 17.423], [-2.669, 9.737, 18.806], [-4.768, 5.555, 18.797], [2.541, 7.64, 18.812], [0.449, 3.452, 18.812], [0.467, 10.097, 18.831], [-1.617, 5.91, 18.777], [-6.823, 8.005, 18.785], [-4.737, 12.165, 18.815], [-3.139, 13.538, 18.796], [-5.216, 9.365, 18.816], [-2.103, 3.1, 18.795], [-0.018, 7.271, 18.826], [-0.867, 11.867, 18.785], [-2.943, 7.702, 18.803], [0.184, 1.416, 18.833], [2.285, 5.593, 18.776], [-3.473, 11.086, 20.2], [-5.545, 6.93, 20.183], [1.744, 8.984, 20.212], [-0.369, 4.811, 20.186], [-1.104, 9.506, 20.217], [-3.179, 5.338, 20.183], [-4.219, 15.76, 20.204], [-6.324, 11.615, 20.216], [-1.666, 12.85, 21.341], [-3.699, 8.673, 21.378], [-0.626, 2.407, 21.356], [1.467, 6.504, 21.284], [0.694, 11.262, 21.346], [-1.371, 7.06, 21.409], [-6.58, 9.196, 21.379], [-4.525, 13.323, 21.374]]}, "structure_relaxed_in_r2scan": {"lattice_angstrom": [[4.176, 8.351, 0.0], [-8.351, 8.351, 0.0], [-0.865, 4.944, 38.065]], "species": ["B", "B", "B", "B", "Pd", "Pd", "Pd", "B", "B", "Pd", "Pd", "B", "Pd", "B", "Pd", "Pd", "Pd", "Pd", "Pd", "Pd", "Pd", "Pd", "Pd", "Pd", "Ga", "Ga", "Pd", "Ga", "Ga", "Pd", "Pd", "Pd", "Ga", "Ga", "Sb", "Pd", "Pd", "Pd", "Pd", "Pd", "Sb", "Pd", "Sb", "Sb", "Sb", "Sb", "Ga", "Ga", "Ga", "Ga", "Ga", "Ga", "As", "As", "As", "As", "As", "As", "Ga", "Ga", "Ga", "Ga", "Ga", "Ga", "Sb", "Sb", "Sb", "Sb", "Sb", "Sb", "Ga", "Ga", "Ga", "Ga", "Ga", "Ga", "As", "As", "As", "As", "As", "As", "Ga", "Ga", "Ga", "Ga", "Ga", "Ga", "Sb", "Sb", "Sb", "Sb", "Sb", "Sb", "Ga", "Ga", "Ga", "Ga", "Ga", "Ga", "As", "As", "As", "As", "As", "As", "Ga", "Ga", "Ga", "Ga", "Ga", "Ga", "Sb", "Sb", "Sb", "Sb", "Sb", "Sb", "Ga", "Ga", "Ga", "Ga", "Ga", "Ga", "As", "As", "Pd", "Pd", "Pd", "As", "Pd", "Pd", "Pd", "As", "Pd", "Ga", "As", "Pd", "Pd", "Ga", "Ga", "Ga", "Ga", "Ga", "Pd", "Pd", "Pd", "Pd", "Pd", "Pd", "Pd", "Pd", "Pd", "Pd", "Pd", "B", "Pd", "B", "Pd", "Pd", "Pd", "Pd", "B", "B", "B", "B", "B", "B", "Pd", "Pd", "Pd", "Pd", "Pd", "Pd", "Pd", "Pd", "Pd", "Pd", "Pd", "Pd", "Pd", "Pd", "Pd", "Pd", "B", "B", "B", "B", "B", "B", "B", "B", "Pd", "Pd", "Pd", "Pd", "Pd", "Pd", "Pd", "Pd", "Pd", "Pd", "Pd", "Pd", "Pd", "Pd", "Pd", "Pd", "Pd", "Pd", "Pd", "Pd", "Pd", "Pd", "Pd", "Pd"], "cartesian_positions_angstrom": [[-0.25, 11.478, -15.454], [-4.357, 9.822, -15.432], [-7.566, 9.27, -15.48], [-1.221, 3.534, -15.346], [1.053, 9.695, -15.39], [-1.869, 10.11, -15.411], [-4.155, 11.841, -15.385], [-2.342, 7.394, -15.379], [-5.52, 13.628, -15.385], [3.322, 7.975, -15.358], [1.237, 3.884, -15.366], [0.749, 7.604, -15.336], [-3.928, 5.974, -15.317], [-2.464, 13.815, -15.297], [-1.003, 5.603, -15.303], [-6.251, 7.509, -15.265], [-6.021, 10.015, -14.108], [-1.519, 12.466, -13.953], [-2.875, 3.694, -13.906], [-0.477, 2.199, -13.876], [-3.987, 14.051, -13.806], [-0.72, 7.977, -13.806], [-3.572, 8.547, -13.856], [1.584, 6.268, -13.847], [2.08, 8.682, -13.275], [-2.564, 6.089, -13.179], [-7.772, 8.186, -12.9], [-1.686, 10.142, -12.849], [-6.396, 12.178, -12.864], [-5.098, 6.464, -12.597], [-3.99, 11.291, -12.61], [-0.411, 4.679, -12.591], [-5.622, 8.791, -12.009], [-2.654, 13.26, -11.721], [-2.025, 2.637, -11.54], [-1.379, 7.066, -11.246], [-0.346, 12.269, -11.351], [0.972, 8.453, -11.1], [-5.001, 13.486, -10.994], [-3.372, 9.002, -10.961], [3.539, 7.72, -10.703], [0.568, 2.155, -10.828], [0.648, 5.616, -10.352], [-3.697, 6.322, -10.313], [-1.022, 10.001, -10.146], [-5.16, 10.792, -10.164], [-0.106, 12.411, -8.777], [-4.334, 12.851, -8.632], [0.14, 8.033, -8.644], [0.057, 3.543, -8.631], [-4.068, 8.363, -8.57], [0.092, 0.821, -8.572], [-2.158, 12.566, -7.358], [-6.215, 8.414, -7.315], [-6.317, 12.558, -7.165], [2.178, 8.405, -7.263], [-2.128, 4.086, -7.418], [-1.987, 8.269, -7.226], [-2.085, 10.442, -5.922], [-6.269, 6.289, -5.926], [-6.233, 10.453, -5.869], [2.087, 6.32, -5.877], [2.057, 10.461, -5.897], [-2.093, 6.152, -5.925], [0.0, 10.439, -4.326], [-4.176, 6.264, -4.326], [-4.176, 10.439, -4.326], [-4.176, 14.615, -4.326], [0.0, 2.088, -4.326], [0.0, 6.264, -4.326], [-4.176, 4.176, -2.748], [-4.176, 8.351, -2.748], [-4.176, 12.527, -2.748], [0.0, 0.0, -2.748], [0.0, 4.176, -2.748], [0.0, 8.351, -2.748], [-2.088, 12.527, -1.374], [-6.264, 8.351, -1.374], [-6.264, 12.527, -1.374], [2.088, 8.351, -1.374], [-2.088, 4.176, -1.374], [-2.088, 8.351, -1.374], [-2.088, 10.439, 0.0], [-6.264, 6.264, 0.0], [-6.264, 10.439, 0.0], [2.088, 6.264, 0.0], [2.088, 10.439, 0.0], [-2.088, 6.264, 0.0], [0.0, 10.439, 1.579], [-4.176, 6.264, 1.579], [-4.176, 10.439, 1.579], [-4.176, 14.615, 1.579], [0.0, 2.088, 1.579], [0.0, 6.264, 1.579], [-4.176, 4.176, 3.158], [-4.176, 8.351, 3.158], [-4.176, 12.527, 3.158], [0.0, 0.0, 3.158], [0.0, 4.176, 3.158], [0.0, 8.351, 3.158], [-2.088, 12.527, 4.531], [-6.264, 8.351, 4.531], [-6.264, 12.527, 4.531], [2.088, 8.351, 4.531], [-2.088, 4.176, 4.531], [-2.088, 8.351, 4.531], [-2.103, 10.435, 5.893], [-6.391, 6.273, 5.826], [-6.297, 10.442, 5.933], [2.082, 6.295, 5.937], [2.17, 10.411, 5.983], [-2.065, 6.244, 5.903], [-4.284, 6.301, 7.307], [-0.021, 6.372, 7.564], [-0.028, 10.293, 7.51], [-4.166, 10.314, 7.498], [0.072, 1.978, 7.674], [-4.164, 14.626, 7.55], [-0.27, 12.544, 8.833], [-0.131, 4.234, 9.131], [-3.827, 12.424, 8.991], [-1.114, 8.291, 9.167], [-4.076, 8.179, 9.117], [-7.712, 8.117, 9.452], [2.211, 9.11, 10.073], [-2.423, 4.985, 9.934], [2.578, 6.805, 10.906], [-0.028, 10.167, 10.456], [-2.822, 9.919, 10.76], [-1.917, 12.261, 10.627], [-5.682, 8.738, 10.874], [-1.592, 2.997, 11.094], [-2.588, 7.219, 10.991], [-5.276, 12.765, 10.97], [-2.988, 14.585, 11.221], [0.094, 7.209, 11.389], [0.779, 2.075, 11.433], [0.711, 4.578, 11.492], [1.793, 8.998, 12.487], [-4.638, 10.726, 12.34], [-4.957, 6.808, 12.304], [-2.474, 5.049, 12.523], [-4.293, 15.992, 12.774], [-1.126, 9.504, 12.648], [-1.685, 12.905, 13.174], [0.653, 11.299, 13.392], [-3.594, 8.678, 13.375], [-4.544, 13.335, 13.369], [1.402, 6.499, 13.522], [-1.311, 7.035, 13.522], [-0.46, 2.458, 13.592], [-6.522, 9.156, 13.529], [-4.013, 6.206, 14.705], [-6.971, 6.694, 14.827], [0.328, 8.842, 14.916], [-4.5, 4.129, 14.809], [-1.884, 10.634, 14.819], [-2.189, 1.904, 14.876], [1.315, 4.241, 14.923], [3.26, 8.422, 14.973], [-4.768, 10.884, 14.865], [-1.66, 4.577, 14.885], [-3.243, 12.37, 14.82], [3.035, 6.34, 14.91], [-2.007, 8.539, 14.962], [1.084, 2.225, 15.018], [-0.079, 5.93, 15.023], [-5.301, 7.978, 14.986], [0.682, 11.284, 16.221], [-1.412, 7.045, 16.276], [-6.593, 9.127, 16.28], [-4.538, 13.325, 16.224], [-1.712, 12.91, 16.255], [-3.712, 8.638, 16.196], [-0.617, 2.41, 16.331], [1.478, 6.627, 16.306], [-1.108, 9.498, 17.392], [-3.204, 5.326, 17.384], [-4.233, 15.751, 17.422], [-6.316, 11.555, 17.407], [-3.447, 11.078, 17.408], [-5.523, 6.922, 17.41], [1.752, 9.034, 17.456], [-0.308, 4.838, 17.426], [-2.697, 9.718, 18.799], [-4.776, 5.537, 18.795], [2.522, 7.626, 18.809], [0.439, 3.44, 18.801], [0.468, 10.094, 18.826], [-1.605, 5.911, 18.782], [-6.817, 8.01, 18.785], [-4.731, 12.151, 18.792], [-3.146, 13.548, 18.792], [-5.21, 9.38, 18.804], [-2.115, 3.121, 18.797], [-0.014, 7.295, 18.803], [-0.887, 11.849, 18.781], [-2.954, 7.678, 18.793], [0.176, 1.404, 18.834], [2.28, 5.575, 18.776], [-3.447, 11.102, 20.182], [-5.529, 6.936, 20.161], [1.771, 9.004, 20.196], [-0.333, 4.825, 20.169], [-1.112, 9.488, 20.196], [-3.179, 5.314, 20.171], [-4.222, 15.747, 20.194], [-6.321, 11.598, 20.195], [-1.657, 12.864, 21.331], [-3.711, 8.691, 21.347], [-0.635, 2.432, 21.342], [1.478, 6.54, 21.263], [0.663, 11.247, 21.334], [-1.384, 7.051, 21.38], [-6.602, 9.191, 21.346], [-4.541, 13.319, 21.36]]}}, {"contact_face": "(110)", "contact_strains_percent": [-0.7, -3.9], "area_angstrom2": 87.2, "formula": "As20B20Ga45Pd73Sb20", "electron_barrier_eV": 0.17, "hole_barrier_eV": 0.24, "interface_energy_J_per_m2": 0.0, "k_mesh": [4, 4, 1], "largest_force_eV_per_angstrom": 0.065, "relaxation_settled": true, "thickest_mixed_layer_angstrom": 3.0, "contact_atoms": 93, "contact_atoms_over_3.6_angstrom_from_the_semiconductors": 43, "structure_from_the_learned_potential": {"lattice_angstrom": [[4.176, 8.351, 0.0], [-8.351, 4.176, 0.0], [2.059, -3.352, 37.901]], "species": ["Pd", "Pd", "Pd", "Pd", "Pd", "Pd", "Pd", "Pd", "B", "B", "Pd", "Pd", "B", "Pd", "Pd", "Ga", "Ga", "Pd", "Pd", "Ga", "Pd", "Pd", "Pd", "Ga", "Ga", "Pd", "Pd", "Pd", "Sb", "Sb", "Sb", "Sb", "Sb", "Pd", "Ga", "Ga", "Ga", "Ga", "Ga", "As", "As", "As", "As", "As", "Ga", "Ga", "Ga", "Ga", "Ga", "Sb", "Sb", "Sb", "Sb", "Sb", "Ga", "Ga", "Ga", "Ga", "Ga", "As", "As", "As", "As", "As", "Ga", "Ga", "Ga", "Ga", "Ga", "Sb", "Sb", "Sb", "Sb", "Sb", "Ga", "Ga", "Ga", "Ga", "Ga", "As", "As", "As", "As", "As", "Ga", "Ga", "Ga", "Ga", "Ga", "Sb", "Sb", "Sb", "Sb", "Sb", "Ga", "Ga", "Ga", "Ga", "Ga", "As", "As", "As", "As", "Pd", "Pd", "As", "Ga", "Ga", "Pd", "Pd", "Pd", "Pd", "Pd", "Pd", "Ga", "Pd", "Pd", "Ga", "Pd", "Ga", "Pd", "B", "Pd", "Pd", "B", "B", "Pd", "Pd", "B", "B", "Pd", "Pd", "Pd", "Pd", "Pd", "Pd", "Pd", "Pd", "B", "B", "Pd", "Pd", "Pd", "Pd", "B", "B", "Pd", "Pd", "Pd", "Pd", "Pd", "Pd", "Pd", "Pd", "B", "B", "Pd", "Pd", "Pd", "Pd", "B", "B", "Pd", "Pd", "Pd", "Pd", "Pd", "Pd", "Pd", "Pd", "B", "B", "Pd", "Pd", "Pd", "Pd", "B", "B"], "cartesian_positions_angstrom": [[-5.775, 5.383, -15.558], [-1.632, 3.376, -15.41], [-2.849, 11.178, -15.348], [1.3, 9.082, -15.298], [-0.176, 0.946, -15.205], [2.723, 6.587, -15.079], [-4.295, 3.128, -15.096], [-1.421, 8.797, -15.044], [-3.705, 5.228, -15.04], [0.329, 3.099, -14.858], [-1.867, 6.054, -14.506], [-6.102, 7.89, -14.471], [2.384, 8.416, -13.703], [-3.753, 9.065, -13.533], [0.616, 7.125, -13.406], [-6.878, 5.382, -13.316], [-1.793, 10.907, -13.154], [-4.342, 5.82, -13.126], [-0.064, 4.369, -13.107], [-2.662, 3.807, -13.054], [0.421, 9.857, -12.778], [-4.361, 11.642, -12.742], [-1.002, 1.797, -12.744], [-1.679, 7.974, -12.693], [2.292, 5.387, -12.557], [-1.995, 5.8, -11.6], [-6.437, 7.16, -11.643], [-6.25, 4.148, -11.188], [0.313, 6.285, -10.506], [-3.847, 10.458, -10.411], [-0.262, 10.476, -10.361], [-4.275, 6.258, -10.372], [-0.152, 2.067, -10.293], [-2.062, 8.385, -10.257], [-0.024, 4.232, -8.783], [0.06, 8.316, -8.684], [-4.113, 12.511, -8.678], [-4.234, 4.218, -8.661], [-4.201, 8.313, -8.638], [-6.267, 4.187, -7.236], [2.053, 4.201, -7.324], [2.121, 8.357, -7.304], [-2.096, 4.186, -7.346], [-2.068, 8.31, -7.262], [-2.085, 10.435, -5.896], [-6.26, 6.296, -5.902], [2.086, 6.271, -5.916], [-2.086, 2.11, -5.931], [-2.093, 6.216, -5.904], [-4.176, 2.088, -4.326], [-4.176, 6.264, -4.326], [-4.176, 10.439, -4.326], [0.0, 2.088, -4.326], [0.0, 6.264, -4.326], [-4.176, 4.176, -2.748], [-4.176, 8.351, -2.748], [0.0, 0.0, -2.748], [0.0, 4.176, -2.748], [0.0, 8.351, -2.748], [-6.264, 4.176, -1.374], [2.088, 4.176, -1.374], [2.088, 8.351, -1.374], [-2.088, 4.176, -1.374], [-2.088, 8.351, -1.374], [-2.088, 10.439, 0.0], [-6.264, 6.264, 0.0], [2.088, 6.264, 0.0], [-2.088, 2.088, 0.0], [-2.088, 6.264, 0.0], [-4.176, 2.088, 1.579], [-4.176, 6.264, 1.579], [-4.176, 10.439, 1.579], [0.0, 2.088, 1.579], [0.0, 6.264, 1.579], [-4.176, 4.176, 3.158], [-4.176, 8.351, 3.158], [0.0, 0.0, 3.158], [0.0, 4.176, 3.158], [0.0, 8.351, 3.158], [-6.264, 4.176, 4.531], [2.088, 4.176, 4.531], [2.088, 8.351, 4.531], [-2.088, 4.176, 4.531], [-2.088, 8.351, 4.531], [-2.066, 10.428, 5.931], [-6.314, 6.26, 5.903], [2.06, 6.273, 5.893], [-2.055, 2.083, 5.921], [-2.063, 6.271, 5.898], [-4.192, 6.229, 7.423], [-4.204, 10.576, 7.453], [0.055, 10.319, 7.535], [0.008, 6.255, 7.53], [-0.0, 2.18, 7.588], [-4.401, 8.409, 8.837], [-4.089, 4.124, 8.983], [-8.149, 4.266, 9.143], [0.101, 8.265, 9.247], [-0.101, 4.269, 9.271], [-2.26, 8.235, 10.052], [-6.008, 4.192, 10.453], [2.176, 4.377, 10.598], [-2.233, 4.034, 10.641], [1.092, 6.75, 10.96], [-7.258, 6.218, 11.133], [2.946, 8.303, 11.194], [-2.577, 10.376, 11.292], [-3.037, 6.484, 11.588], [-0.468, 8.921, 11.866], [-0.087, 4.41, 12.024], [-4.89, 10.136, 12.185], [-1.752, 2.111, 12.243], [-5.17, 7.407, 12.68], [-5.344, 4.525, 12.946], [-0.35, 6.755, 13.167], [-2.574, 4.652, 13.188], [-8.025, 4.264, 13.227], [0.762, 2.462, 13.57], [1.793, 8.123, 13.579], [-3.951, 2.366, 13.521], [-2.358, 10.196, 13.715], [-4.203, 8.989, 13.831], [-2.768, 7.37, 14.03], [1.477, 5.182, 14.096], [-0.764, 4.183, 14.195], [-4.655, 6.004, 14.2], [-0.461, 8.589, 15.013], [-4.642, 10.563, 15.134], [-2.918, 11.753, 15.152], [1.503, 9.14, 15.398], [-2.25, 2.954, 15.366], [-6.332, 5.322, 15.472], [-0.847, 5.81, 15.552], [-5.017, 7.809, 15.542], [-3.59, 5.337, 15.799], [0.402, 3.38, 15.842], [-0.656, 0.742, 15.842], [-5.018, 2.89, 15.839], [-2.396, 7.007, 16.362], [1.804, 4.953, 16.285], [-2.676, 9.107, 16.425], [1.452, 7.109, 16.401], [0.939, 9.69, 17.353], [-3.172, 11.736, 17.321], [-3.417, 3.449, 17.311], [-7.626, 5.473, 17.486], [-0.923, 7.578, 17.899], [-5.082, 9.675, 17.873], [-2.086, 4.93, 18.015], [-6.306, 7.012, 17.987], [-3.642, 7.154, 18.101], [0.585, 5.114, 18.09], [-4.961, 4.62, 18.196], [-0.823, 2.529, 18.191], [-3.17, 9.176, 18.567], [1.032, 7.133, 18.544], [-1.358, 10.268, 18.698], [2.861, 8.167, 18.663], [-3.138, 3.006, 19.62], [-7.273, 5.067, 19.632], [-1.296, 4.009, 19.839], [-5.445, 6.117, 19.838], [0.522, 8.619, 20.126], [-3.652, 10.704, 20.172], [-0.829, 6.022, 20.36], [-5.025, 8.134, 20.35], [-2.34, 8.29, 20.351], [1.847, 6.248, 20.372], [-3.519, 5.65, 20.567], [0.655, 3.566, 20.525], [-1.049, 9.875, 20.829], [3.172, 7.78, 20.866], [-5.423, 3.651, 20.975], [-1.229, 1.533, 20.874], [-1.765, 4.021, 21.998], [-5.922, 6.148, 22.025], [-1.986, 6.133, 22.221], [-6.283, 8.226, 22.185]]}, "structure_relaxed_in_r2scan": {"lattice_angstrom": [[4.176, 8.351, 0.0], [-8.351, 4.176, 0.0], [2.072, -3.338, 37.891]], "species": ["Pd", "Pd", "Pd", "Pd", "Pd", "Pd", "Pd", "Pd", "B", "B", "Pd", "Pd", "B", "Pd", "Pd", "Ga", "Ga", "Pd", "Pd", "Ga", "Pd", "Pd", "Pd", "Ga", "Ga", "Pd", "Pd", "Pd", "Sb", "Sb", "Sb", "Sb", "Sb", "Pd", "Ga", "Ga", "Ga", "Ga", "Ga", "As", "As", "As", "As", "As", "Ga", "Ga", "Ga", "Ga", "Ga", "Sb", "Sb", "Sb", "Sb", "Sb", "Ga", "Ga", "Ga", "Ga", "Ga", "As", "As", "As", "As", "As", "Ga", "Ga", "Ga", "Ga", "Ga", "Sb", "Sb", "Sb", "Sb", "Sb", "Ga", "Ga", "Ga", "Ga", "Ga", "As", "As", "As", "As", "As", "Ga", "Ga", "Ga", "Ga", "Ga", "Sb", "Sb", "Sb", "Sb", "Sb", "Ga", "Ga", "Ga", "Ga", "Ga", "As", "As", "As", "As", "Pd", "Pd", "As", "Ga", "Ga", "Pd", "Pd", "Pd", "Pd", "Pd", "Pd", "Ga", "Pd", "Pd", "Ga", "Pd", "Ga", "Pd", "B", "Pd", "Pd", "B", "B", "Pd", "Pd", "B", "B", "Pd", "Pd", "Pd", "Pd", "Pd", "Pd", "Pd", "Pd", "B", "B", "Pd", "Pd", "Pd", "Pd", "B", "B", "Pd", "Pd", "Pd", "Pd", "Pd", "Pd", "Pd", "Pd", "B", "B", "Pd", "Pd", "Pd", "Pd", "B", "B", "Pd", "Pd", "Pd", "Pd", "Pd", "Pd", "Pd", "Pd", "B", "B", "Pd", "Pd", "Pd", "Pd", "B", "B"], "cartesian_positions_angstrom": [[-5.78, 5.402, -15.536], [-1.639, 3.382, -15.392], [-2.871, 11.163, -15.354], [1.302, 9.092, -15.302], [-0.188, 0.954, -15.221], [2.726, 6.586, -15.108], [-4.312, 3.116, -15.11], [-1.439, 8.774, -15.067], [-3.725, 5.218, -15.018], [0.333, 3.134, -14.844], [-1.903, 6.05, -14.476], [-6.108, 7.942, -14.479], [2.376, 8.402, -13.707], [-3.752, 9.011, -13.515], [0.598, 7.086, -13.471], [-6.907, 5.362, -13.317], [-1.81, 10.884, -13.156], [-4.355, 5.75, -13.098], [-0.064, 4.357, -13.076], [-2.635, 3.824, -13.032], [0.422, 9.865, -12.788], [-4.359, 11.621, -12.762], [-1.034, 1.786, -12.737], [-1.62, 8.007, -12.674], [2.29, 5.399, -12.485], [-1.994, 5.842, -11.573], [-6.427, 7.127, -11.659], [-6.204, 4.131, -11.228], [0.324, 6.238, -10.454], [-3.83, 10.51, -10.396], [-0.231, 10.45, -10.338], [-4.302, 6.245, -10.349], [-0.155, 2.108, -10.279], [-2.116, 8.439, -10.273], [-0.04, 4.229, -8.745], [0.066, 8.312, -8.717], [-4.107, 12.549, -8.681], [-4.229, 4.204, -8.665], [-4.217, 8.319, -8.65], [-6.259, 4.187, -7.233], [2.045, 4.206, -7.301], [2.122, 8.349, -7.302], [-2.105, 4.185, -7.315], [-2.07, 8.307, -7.275], [-2.086, 10.427, -5.904], [-6.257, 6.291, -5.899], [2.088, 6.279, -5.91], [-2.086, 2.097, -5.928], [-2.097, 6.227, -5.9], [-4.176, 2.088, -4.326], [-4.176, 6.264, -4.326], [-4.176, 10.439, -4.326], [0.0, 2.088, -4.326], [0.0, 6.264, -4.326], [-4.176, 4.176, -2.748], [-4.176, 8.351, -2.748], [0.0, 0.0, -2.748], [0.0, 4.176, -2.748], [0.0, 8.351, -2.748], [-6.264, 4.176, -1.374], [2.088, 4.176, -1.374], [2.088, 8.351, -1.374], [-2.088, 4.176, -1.374], [-2.088, 8.351, -1.374], [-2.088, 10.439, 0.0], [-6.264, 6.264, 0.0], [2.088, 6.264, 0.0], [-2.088, 2.088, 0.0], [-2.088, 6.264, 0.0], [-4.176, 2.088, 1.579], [-4.176, 6.264, 1.579], [-4.176, 10.439, 1.579], [0.0, 2.088, 1.579], [0.0, 6.264, 1.579], [-4.176, 4.176, 3.158], [-4.176, 8.351, 3.158], [0.0, 0.0, 3.158], [0.0, 4.176, 3.158], [0.0, 8.351, 3.158], [-6.264, 4.176, 4.531], [2.088, 4.176, 4.531], [2.088, 8.351, 4.531], [-2.088, 4.176, 4.531], [-2.088, 8.351, 4.531], [-2.051, 10.425, 5.926], [-6.303, 6.264, 5.904], [2.055, 6.271, 5.895], [-2.059, 2.085, 5.92], [-2.051, 6.275, 5.906], [-4.181, 6.256, 7.428], [-4.19, 10.582, 7.431], [0.058, 10.323, 7.54], [0.014, 6.264, 7.545], [-0.002, 2.201, 7.568], [-4.403, 8.44, 8.85], [-4.096, 4.141, 8.968], [-8.169, 4.28, 9.094], [0.107, 8.287, 9.262], [-0.092, 4.265, 9.285], [-2.245, 8.188, 10.071], [-6.033, 4.148, 10.411], [2.186, 4.347, 10.593], [-2.241, 4.094, 10.617], [1.118, 6.744, 10.951], [-7.264, 6.148, 11.162], [2.972, 8.298, 11.14], [-2.555, 10.363, 11.277], [-3.031, 6.433, 11.603], [-0.443, 8.9, 11.844], [-0.065, 4.396, 12.02], [-4.885, 10.129, 12.177], [-1.836, 2.09, 12.12], [-5.198, 7.408, 12.693], [-5.314, 4.537, 12.938], [-0.364, 6.732, 13.154], [-2.541, 4.621, 13.258], [-8.015, 4.214, 13.221], [0.684, 2.417, 13.574], [1.802, 8.129, 13.584], [-3.948, 2.356, 13.52], [-2.358, 10.17, 13.698], [-4.194, 8.978, 13.808], [-2.79, 7.358, 14.036], [1.451, 5.215, 14.126], [-0.718, 4.188, 14.205], [-4.672, 6.008, 14.213], [-0.456, 8.559, 15.003], [-4.631, 10.542, 15.125], [-2.913, 11.731, 15.14], [1.481, 9.179, 15.378], [-2.256, 2.96, 15.427], [-6.348, 5.305, 15.466], [-0.856, 5.801, 15.58], [-5.033, 7.813, 15.562], [-3.614, 5.344, 15.826], [0.416, 3.369, 15.85], [-0.678, 0.717, 15.841], [-5.03, 2.872, 15.832], [-2.393, 7.018, 16.354], [1.796, 4.977, 16.29], [-2.67, 9.109, 16.423], [1.477, 7.112, 16.406], [0.927, 9.664, 17.363], [-3.186, 11.729, 17.313], [-3.444, 3.409, 17.381], [-7.616, 5.47, 17.478], [-0.936, 7.582, 17.907], [-5.088, 9.677, 17.876], [-2.104, 4.933, 18.045], [-6.323, 7.03, 18.025], [-3.657, 7.164, 18.08], [0.565, 5.134, 18.074], [-4.984, 4.626, 18.173], [-0.832, 2.521, 18.182], [-3.173, 9.193, 18.567], [1.014, 7.156, 18.559], [-1.356, 10.286, 18.691], [2.861, 8.173, 18.668], [-3.152, 2.999, 19.619], [-7.285, 5.073, 19.633], [-1.291, 3.999, 19.828], [-5.446, 6.1, 19.849], [0.529, 8.628, 20.135], [-3.646, 10.719, 20.165], [-0.82, 6.026, 20.365], [-5.006, 8.133, 20.354], [-2.329, 8.302, 20.32], [1.861, 6.239, 20.348], [-3.518, 5.648, 20.537], [0.656, 3.572, 20.503], [-1.04, 9.898, 20.822], [3.167, 7.781, 20.872], [-5.426, 3.671, 20.977], [-1.232, 1.538, 20.877], [-1.767, 4.018, 21.974], [-5.942, 6.161, 22.011], [-1.98, 6.119, 22.237], [-6.266, 8.253, 22.167]]}}], "notes_on_the_results": {"notes": ["at electron barriers under 0.19 eV the Fermi level is inside r²SCAN's own conduction band, whose electrons may hold the barrier up", "in all of its cells the two crystals have mixed, so the interface isn't abrupt: the barrier there is that of the mixed layer found, and not of the contact's own crystal and face, and the interface energy includes the heat of that reaction, as far as this thin cell and short search let it go", "the search could add or remove atoms at the chemical potentials given, as if from a reservoir, and the interface energy includes what that gained; had the two crystals been their only source, with pure elements left over or the alloy's proportions shifted, the same cells would give 0.28 J/m², or less if those elements reacted in turn", "along (001) this ordered alloy is a stack of pure planes, and the search tried only three of each face's four endings, so which parent compound's layer meets the contact, and a surplus of up to a plane, may come from that limit or from only a slight preference"]}, "run_times": ["structure search with the learned potential PET-MAD, 2 runs (178 to 216 atoms): 796 to 1,400 s each on 16 vCPUs (AMD EPYC).", "r²SCAN relaxation in our DFT code (216 atoms): 205 s on 60 vCPUs (AMD EPYC).", "r²SCAN single point in our DFT code (216 atoms): 1,602 s on 60 vCPUs (Intel Xeon).", "r²SCAN relaxation in our DFT code (178 atoms): 307 s on 16 vCPUs (Intel Xeon).", "r²SCAN single point in our DFT code (178 atoms): 256 s on 60 vCPUs (AMD EPYC)."]}